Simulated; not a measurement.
{"material": "amorphous Zr₉₅Lu₅ oxide", "family": "amorphous high-κ oxides", "design": {"base": "Zr", "second": "Lu", "second_percent": 5, "third": null, "third_percent": 0, "fourth": null, "fourth_percent": 0, "nitrogen": 0}, "nominal_atomic_percent": {"Lu": 1.68, "O": 66.39, "Zr": 31.93}, "method": "One cell of this glass, which learned potentials quenched from the melt and DFT then relaxed. One cell's values scatter about the glass's. Springs kept the hot anions from pairing. So fast a quench leaves more disorder than a real glass has, and the composition may really crystallise or unmix. VASP then calculated the cells in r²SCAN+rVV10 at one k-point, without spin. A cell counts as relaxed if no force is over 0.15 eV/Å. A learned potential proposes how the ions follow a strain or a field, and directions in which it slides are pinned. That can leave one cell's modulus a fifth too high. The moduli are Voigt's averages, an upper bound. Neighbours are counted within 1.32 times the cation's usual distance to its three nearest anions, and their means are over the cations. The mean bond length averages each kind of bond's median. The formation energy is from the elements' crystals and molecules, whose runs had their own cutoff and k-meshes, with no correction. The electrons' responses are plain r²SCAN's. The spectrum is of independent electrons on a finer mesh, with the empty bands raised by HSE06's shift. Tauc's line is fitted where α is 30,000 to 200,000 per cm, and no gap is given where it ends well below the cells' lowest transitions. The index is at 633 nm, from ε∞ in a finite field, with that spectrum's dispersion.", "check_against_measurements": {"summary": "Against measurements on dense films and bulk glasses of oxides and oxynitrides, this method's mean error, and its root-mean-square error in a change, were: density 1% low and 5% (45 cases); Young's modulus 18% low and 21% (29 cases); index 1% high and 3% (34 cases); dielectric constant κ 3% low and 37% (76 cases); Tauc gap 13% low and 23% (31 cases, and 1 with no value). Over amorphous materials of all sorts, they were 1% high and 2% for 50 bond lengths, and 1% high and 13% for 53 coordination numbers. No formation energy or thermal conductivity was compared.", "properties": {"density": {"bar": "met", "least_change_taken_as_resolved": "12%"}, "Young's modulus": {"bar": "missed, with an error in a change of 21% (23% among films), against a bar of 11% and 64% for predicting no change", "least_change_taken_as_resolved": "26%"}, "refractive index": {"bar": "missed, with an error in a change of 4.1% among films, against a bar of 3.5% and 19% for predicting no change", "least_change_taken_as_resolved": "7%"}, "dielectric constant κ": {"bar": "missed, with an error in a change of 37% (45% among films), against a bar of 15% and 90% for predicting no change", "least_change_taken_as_resolved": "57%"}, "Tauc gap": {"bar": "missed, with an error in a change of 23%, against a bar of 9% and 39% for predicting no change", "least_change_taken_as_resolved": "26%"}, "mean bond length": {"bar": "missed, with an error in a change of 2.7% among films, against a bar of 2% and 22% for predicting no change", "least_change_taken_as_resolved": "4%"}, "mean coordination number": {"bar": "missed, with an error in a change of 13% (15% among films), against a bar of 10% and 69% for predicting no change", "least_change_taken_as_resolved": "17%"}}}, "known_limit": "In the comparison with measurements, five of nine films with much La or Zr had a calculated κ of 1.6 to 1.8 times the measured one, though two of LaLuO₃ had a third too little. So a rise in κ that comes from adding either may not be real.", "atoms_in_the_cell": {"O": 66, "Zr": 33}, "density_g_per_cm3": 5.335, "youngs_modulus_gpa": 121.409, "mean_coordination": 6.303, "mean_bond_length_angstrom": 2.126, "formation_energy_ev_per_atom": -3.65, "bulk_modulus_gpa": 126.055, "shear_modulus_gpa": 45.32, "failures": [], "structure_from_the_learned_potential": {"cubic_cell_side_angstrom": 10.833, "positions_angstrom": {"O": [[7.176, 9.827, 0.627], [4.066, 4.986, 8.889], [10.493, 6.748, 5.253], [9.167, 10.204, 6.003], [7.218, 2.337, 5.238], [3.194, 0.319, 8.448], [5.428, 10.327, 9.475], [8.005, 1.267, 2.508], [9.939, 3.91, 1.909], [6.234, 2.327, 8.92], [10.687, 8.536, 7.3], [6.837, 3.748, 2.235], [10.344, 5.505, 9.259], [7.173, 7.106, 0.654], [5.809, 8.721, 2.642], [1.039, 5.157, 2.896], [8.362, 9.356, 3.502], [4.343, 10.191, 1.234], [7.993, 0.038, 8.135], [7.924, 4.312, 10.439], [6.32, 8.54, 7.937], [9.649, 1.929, 5.594], [8.175, 6.671, 2.925], [1.786, 5.986, 8.02], [4.321, 7.709, 10.549], [6.979, 4.573, 7.148], [0.312, 2.514, 10.455], [9.528, 2.627, 8.173], [2.903, 3.682, 2.326], [1.401, 7.961, 9.867], [7.858, 8.03, 5.967], [10.514, 10.727, 3.878], [4.754, 6.189, 2.212], [2.39, 6.8, 1.221], [10.437, 10.586, 9.114], [2.062, 9.319, 2.14], [5.179, 4.34, 0.26], [1.668, 4.666, 10.558], [4.014, 3.169, 6.175], [8.77, 1.377, 10.813], [10.458, 4.496, 6.8], [6.145, 6.588, 4.799], [4.888, 1.456, 3.045], [1.008, 0.418, 7.085], [6.511, 10.807, 4.38], [2.556, 5.762, 5.304], [4.887, 4.117, 3.809], [2.986, 8.834, 7.472], [4.692, 0.746, 6.388], [2.491, 1.184, 4.747], [4.489, 6.513, 6.825], [10.53, 7.839, 2.966], [3.273, 2.222, 0.359], [0.924, 1.39, 1.906], [8.391, 8.387, 9.662], [6.538, 6.32, 9.129], [1.951, 3.165, 7.717], [8.697, 6.689, 7.818], [8.709, 4.68, 4.557], [1.543, 9.122, 4.964], [3.352, 7.569, 3.675], [10.159, 9.634, 1.024], [5.883, 1.46, 0.639], [1.791, 10.567, 10.476], [4.867, 8.946, 5.625], [9.848, 6.943, 0.709]], "Zr": [[3.917, 8.21, 1.794], [9.88, 0.856, 7.356], [3.069, 5.47, 3.325], [4.745, 3.063, 1.674], [9.998, 5.787, 3.45], [8.529, 8.349, 1.643], [4.738, 9.915, 7.491], [8.347, 3.005, 1.214], [6.41, 5.564, 3.079], [8.564, 8.896, 7.711], [8.637, 3.655, 6.225], [6.251, 8.295, 10.093], [2.728, 1.529, 6.716], [8.592, 6.257, 9.973], [1.158, 3.49, 1.341], [0.353, 3.752, 8.848], [10.408, 8.817, 4.878], [6.562, 6.545, 6.911], [10.723, 0.552, 0.182], [1.425, 9.72, 8.597], [8.519, 0.691, 4.35], [6.607, 8.674, 4.497], [6.176, 0.024, 2.184], [1.55, 0.068, 3.408], [5.304, 2.14, 4.885], [2.743, 6.281, 9.975], [7.087, 0.808, 9.795], [10.687, 6.403, 7.304], [0.739, 8.089, 1.08], [3.156, 7.795, 5.622], [3.267, 4.835, 7.042], [6.021, 4.279, 9.37], [3.734, 0.509, 10.517]]}}, "structure_relaxed_by_dft": {"cubic_cell_side_angstrom": 10.817, "positions_angstrom": {"O": [[7.159, 9.831, 0.616], [4.058, 4.979, 8.863], [10.467, 6.738, 5.238], [9.182, 10.197, 6.013], [7.216, 2.329, 5.25], [3.197, 0.307, 8.415], [5.413, 10.294, 9.469], [7.993, 1.281, 2.507], [9.908, 3.919, 1.905], [6.172, 2.31, 8.919], [10.712, 8.509, 7.279], [6.815, 3.752, 2.21], [10.324, 5.497, 9.245], [7.158, 7.088, 0.667], [5.815, 8.715, 2.63], [1.034, 5.152, 2.902], [8.358, 9.377, 3.485], [4.333, 10.182, 1.238], [7.957, 0.048, 8.116], [7.897, 4.292, 10.416], [6.351, 8.53, 7.939], [9.653, 1.932, 5.581], [8.142, 6.724, 2.961], [1.775, 5.955, 8.018], [4.314, 7.692, 10.536], [6.975, 4.575, 7.153], [0.291, 2.507, 10.435], [9.487, 2.645, 8.166], [2.893, 3.677, 2.317], [1.403, 7.937, 9.86], [7.878, 8.038, 5.958], [10.506, 10.713, 3.868], [4.752, 6.184, 2.212], [2.39, 6.767, 1.234], [10.376, 10.513, 9.079], [2.063, 9.3, 2.115], [5.13, 4.346, 0.248], [1.665, 4.64, 10.539], [4.012, 3.163, 6.162], [8.752, 1.362, 10.786], [10.458, 4.481, 6.776], [6.127, 6.585, 4.801], [4.866, 1.45, 3.04], [0.999, 0.42, 7.094], [6.509, 10.791, 4.373], [2.548, 5.766, 5.299], [4.878, 4.113, 3.799], [3.005, 8.806, 7.466], [4.687, 0.747, 6.367], [2.479, 1.202, 4.739], [4.492, 6.506, 6.822], [10.53, 7.839, 2.968], [3.261, 2.197, 0.372], [0.898, 1.381, 1.895], [8.402, 8.368, 9.689], [6.53, 6.315, 9.127], [1.954, 3.163, 7.701], [8.688, 6.697, 7.817], [8.669, 4.693, 4.539], [1.557, 9.124, 4.951], [3.361, 7.566, 3.672], [10.143, 9.604, 1.004], [5.89, 1.472, 0.646], [1.769, 10.556, 10.429], [4.891, 8.933, 5.625], [9.829, 6.9, 0.743]], "Zr": [[3.917, 8.198, 1.798], [9.857, 0.874, 7.356], [3.057, 5.458, 3.314], [4.736, 3.06, 1.668], [9.973, 5.793, 3.425], [8.512, 8.363, 1.625], [4.753, 9.905, 7.471], [8.33, 2.992, 1.209], [6.407, 5.563, 3.078], [8.576, 8.898, 7.729], [8.62, 3.652, 6.207], [6.234, 8.271, 10.082], [2.721, 1.53, 6.709], [8.578, 6.238, 9.972], [1.14, 3.469, 1.348], [0.363, 3.758, 8.835], [10.405, 8.806, 4.88], [6.568, 6.549, 6.897], [10.695, 0.539, 0.161], [1.418, 9.678, 8.557], [8.524, 0.688, 4.341], [6.626, 8.655, 4.481], [6.163, 0.028, 2.192], [1.561, 0.066, 3.395], [5.299, 2.131, 4.885], [2.749, 6.25, 9.97], [7.065, 0.8, 9.785], [10.675, 6.387, 7.283], [0.741, 8.048, 1.084], [3.17, 7.778, 5.618], [3.259, 4.823, 7.02], [6.001, 4.273, 9.35], [3.712, 0.492, 10.493]]}}, "run_times": ["melt and quench on the learned potential PET-MAD-S 1.6 (with VASP's single points, to correct its pressure), 6 runs (99 to 101 atoms): 3,101 to 10,589 s each on 4 vCPUs (AMD EPYC, Intel Xeon).", "r²SCAN+rVV10 relaxation in VASP, 6 runs (99 to 101 atoms): 730 to 2,190 s each on 16 vCPUs (AMD EPYC, Intel Xeon).", "r²SCAN response to a field in VASP, 4 runs (101 atoms): 1,786 to 3,757 s each on 16 vCPUs (AMD EPYC, Intel Xeon).", "r²SCAN+rVV10 force constants in VASP, 4 runs (101 atoms): 625 to 1,083 s each on 16 vCPUs (AMD EPYC, Intel Xeon).", "r²SCAN+rVV10 elastic constants in VASP, 6 runs (99 to 101 atoms): 938 to 2,087 s each on 16 vCPUs (AMD EPYC, Intel Xeon).", "HSE06 levels in VASP, 4 runs (101 atoms): 152 to 342 s each on 16 vCPUs (AMD EPYC).", "r²SCAN optical spectrum in VASP, 4 runs (101 atoms): 437 to 1,288 s each on 16 vCPUs (AMD EPYC, Intel Xeon)."]}